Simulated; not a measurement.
{"formula": "CoCd4Po5", "space_group": "I-4", "property": "refractive index and optical absorption", "method": {"name": "r²SCAN+rVV10 by independent particles, moved to HSE06's gap, without excitons, local fields, phonons or spin–orbit coupling", "program": "dft", "known_error": "In our test on PbTe, whose gap spin–orbit coupling nearly closes, this method falsely made it a solar cell of 28% efficiency."}, "notes": ["Spin–orbit coupling, which is left out, may change the gap and this spectrum.", "HSE06 can open a false gap in a magnetic chalcogenide, pnictide or intermetallic compound of V, Cr, Fe, Co or Ni that is really a metal, or make a real gap far too wide: in one of our tests three times the measured one.", "The onsets share the error of HSE06's gap. In our tests on 44 magnetic insulators of 3d metals, HSE06 missed the measured gap, mostly an edge of absorption, by 0.7 eV on average, and was usually too wide.", "The remaining notes are on the crystal's structure and ground state.", "Nearly all the compounds of Po from which the hull is built are copies of like elements' compounds, so a missing competing phase is likelier than usual.", "r²SCAN puts the magnetic metals Cr, Fe and Co too low in energy beside many of their compounds, so one that has been made can seem unstable, most of all where that element is among its competing phases.", "Without spin–orbit coupling, the gap in r²SCAN+rVV10 of a compound of Pb, Bi or Po can be far wider than the real one, as it is in PbTe and Bi₂Te₃.", "With spin–orbit coupling a gap in r²SCAN+rVV10 is usually too narrow, so it needn't be nearer the real one than the gap without.", "r²SCAN+rVV10 can choose the wrong magnetic order, or give one to a crystal that really has none."], "caution": "Some of these results are doubtful; see the notes after them.", "structure": {"cell": {"a": 10.409, "c": 6.594}, "sites": [["Co", "2a", 0, 0, 0], ["Cd", "8g", 0.1003, 0.2944, 0.5005], ["Po", "2c", 0, 0.5, 0.25], ["Po", "8g", 0.0929, 0.8111, 0.7702]], "relaxed_in": "r²SCAN+rVV10", "starting_structure": "a calculated one, made by putting other elements into a structure from the Materials Project or the Crystallography Open Database, with its cell estimated from like compounds, by learned potentials and a fit to DFT's volumes"}, "values": {"refractive_index_at_long_wavelengths": 3.34, "electronic_permittivity": 11.1, "refractive_index_at_589_nm": 3.15, "refractive_index_at_589_nm_by_polarisation": {"across c": 3.15, "along c": 3.17}, "birefringence_at_long_wavelengths": 0.008, "birefringence_at_589_nm": 0.019, "abbe_number": null, "onset_of_direct_absorption_at_1_per_μm_eV": 0.76, "onset_above_band_gap_eV": 0.03, "onset_of_direct_absorption_at_10_per_μm_eV": 1.3, "direct_absorption_at_589_nm_per_μm": 15, "efficiency_of_an_ideal_solar_cell_0.5_μm_thick_by_direct_absorption_percent": 23.6}, "ground_state": {"method": "r²SCAN+rVV10", "program": "dft", "energy_above_hull_meV_per_atom": 81, "magnetic_order": "antiferromagnetic"}, "notes_on_the_results": {"notes": ["Spin–orbit coupling takes much of r²SCAN+rVV10's gap, so this spectrum, which lacks it, may be far from the real one.", "Every transition is moved up by 0.25 eV, which makes the least direct gap 0.73 eV, as in HSE06. That is also its band gap.", "The transition across r²SCAN+rVV10's least direct gap is allowed: its Kane energy 2|p|²/m is 8.73 eV, as a mean over polarisations (8.8 across c and 8.6 along c). That is summed over the 3 transitions within about 0.03 eV of the lowest.", "The polarisations' onsets lie close together: their spread, from where one reaches 1 per μm to where all do, is 0.02 eV.", "Up to 8 eV, the mean ε₂, smoothed by 0.1 eV, has peaks of 7.3 at 1.8 eV, 9.4 at 2.8 eV and 14 at 4.8 eV.", "Light of 589 nm lies above the direct gap, so the index there is the real part of a complex one, which we haven't tested and which can change fast with the wavelength. The mean index rises by 0.5684 from 656 to 486 nm, for an Abbe number of 3.8, which doesn't count, since the crystal absorbs at or near those wavelengths.", "Sunlight (AM1.5G) offers 59.1 mA/cm² above the band gap of 0.73 eV, of which a film 500 nm thick on a mirror, with no reflection at its front, absorbs 57.0. With only the radiative loss of a perfect absorber with that gap, a film's efficiency would be 23.6%.", "In a magnet one shift for all transitions is crude, and those within an ion's own shell, which colour many such crystals, are missing. With Po, spin–orbit coupling could lower the edge by anything from almost nothing to about 1.2 eV, and no value from this spectrum is corrected for that.", "The remaining notes are on the crystal's structure and ground state.", "Two compounds that might be among its lowest competing phases, Co₇Po₁₀ (structure by analogy, space group P-1, with 34 atoms in its primitive cell) and Co₁₉Po₃₄ (structure by analogy, space group P-1, with 53 atoms in its primitive cell), went uncalculated, so the energy above the hull may be too low."]}, "run_times": {"this_property": ["HSE06 single point with band energies (20 atoms, 12 k-points, bands at 4 k-points, spin-polarised): 4.5 min on 32 vCPUs (Intel Xeon).", "HSE06 single point (20 atoms, 12 k-points, spin-polarised): 96 s on 32 vCPUs (Intel Xeon).", "r²SCAN+rVV10 single point with independent-particle optics, 2 runs (20 atoms, 54 k-points, spin-polarised): 1.7 min (1 k-point for the optics, 37 empty bands) and 85 min (131 empty bands, k·p interpolation between the k-points) on 16 vCPUs (Intel Xeon).", "Together these used 26 vCPU-hours."]}}